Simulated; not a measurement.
{"formula": "C19H11NO2RuS", "space_group": "P-1", "property": "relaxed structure and formation energy", "method": {"name": "r²SCAN+rVV10", "program": "dft", "known_error": "On molecular and organic crystals with hydrogen in our tests, none with a Hubbard U, it put 14 formation energies 0.1 eV per atom below their measured enthalpies, and made volumes 5% too small, on average. Its competing phases and elements may have used any of our builds. Put on one zero, their energies agreed within 0.13 meV per atom in nine of ten, but about one magnetic run in fifty ended in another state."}, "notes": ["The hull is built from a list of measured and predicted phases of these elements, in the same method. Most of those were relaxed by a learned potential and then loosely by DFT, which in a few left the potential's cell as it was.", "In our tests the cohesive energies of 22 transition metals missed by 0.4 eV per atom on average, and a compound carries its elements' errors in proportion.", "The formation energy leaves out zero-point energy, which matters with so much hydrogen.", "The cohesive energy is relative to free atoms, and not to free molecules.", "An organic compound can lie far above the hull and still keep, since its bonds change only over high barriers.", "The groups are judged by their atoms' distances, and leave out bonds to metals.", "A label such as H1 counts that element's sites, in the structure's order.", "The formation energy is relative to N₂ molecules, H₂ molecules, hcp Ru, graphite, O₂ molecules and orthorhombic S₈.", "Our list of phases has no other structure of this formula, so none was compared.", "In a crystal of molecules, the gap in r²SCAN+rVV10 was typically 35 to 45% narrower than by G₀W₀ in our tests."], "structure": {"cell": {"a": 8.596, "b": 9.518, "c": 10.201, "alpha": 105.36, "beta": 90.28, "gamma": 108.84}, "sites": [["N", "2i", 0.2263, 0.2197, 0.304], ["H", "2i", 0.029, 0.3708, 0.1234], ["H", "2i", 0.1089, 0.4714, 0.5254], ["H", "2i", 0.1559, 0.8349, 0.9617], ["H", "2i", 0.2644, 0.718, 0.6957], ["H", "2i", 0.2838, 0.5966, 0.2084], ["H", "2i", 0.3101, 0.4642, 0.9742], ["H", "2i", 0.3597, 0.7116, 0.9256], ["H", "2i", 0.3972, 0.0748, 0.0278], ["H", "2i", 0.4092, 0.2903, 0.9351], ["H", "2i", 0.4587, 0.3257, 0.4082], ["H", "2i", 0.5093, 0.5704, 0.3469], ["Ru", "2i", 0.156, 0.0269, 0.381], ["C", "2i", 0.0375, 0.914, 0.8227], ["C", "2i", 0.0411, 0.037, 0.7681], ["C", "2i", 0.106, 0.2269, 0.2216], ["C", "2i", 0.1207, 0.3285, 0.653], ["C", "2i", 0.126, 0.3635, 0.1866], ["C", "2i", 0.1553, 0.471, 0.6243], ["C", "2i", 0.1627, 0.9282, 0.9179], ["C", "2i", 0.1722, 0.178, 0.8155], ["C", "2i", 0.1836, 0.3217, 0.7784], ["C", "2i", 0.243, 0.6092, 0.7196], ["C", "2i", 0.2487, 0.9066, 0.2548], ["C", "2i", 0.2686, 0.4898, 0.2337], ["C", "2i", 0.2674, 0.4646, 0.8743], ["C", "2i", 0.2961, 0.6054, 0.8471], ["C", "2i", 0.297, 0.0637, 0.9565], ["C", "2i", 0.3017, 0.1862, 0.9055], ["C", "2i", 0.3405, 0.0989, 0.5184], ["C", "2i", 0.3661, 0.3406, 0.3461], ["C", "2i", 0.3929, 0.4773, 0.3127], ["O", "2i", 0.3023, 0.8317, 0.172], ["O", "2i", 0.4561, 0.14, 0.5941], ["S", "2i", 0.0102, 0.8294, 0.4777]], "relaxed_in": "r²SCAN+rVV10", "before_relaxation": {"source": "a measured one from the Crystallography Open Database", "space_group": "P-1", "cell": {"a": 8.805, "b": 9.666, "c": 10.32, "alpha": 105.38, "beta": 91.15, "gamma": 109.16}, "sites": [["N", "2i", 0.2209, 0.2127, 0.3024], ["H", "2i", 0.046, 0.354, 0.126], ["H", "2i", 0.111, 0.468, 0.539], ["H", "2i", 0.161, 0.855, 0.957], ["H", "2i", 0.253, 0.695, 0.697], ["H", "2i", 0.277, 0.566, 0.209], ["H", "2i", 0.306, 0.464, 0.952], ["H", "2i", 0.343, 0.697, 0.911], ["H", "2i", 0.383, 0.08, 0.016], ["H", "2i", 0.393, 0.274, 0.924], ["H", "2i", 0.448, 0.319, 0.396], ["H", "2i", 0.48, 0.545, 0.329], ["Ru", "2i", 0.1495, 0.025, 0.3823], ["C", "2i", 0.0423, 0.9211, 0.8225], ["C", "2i", 0.0443, 0.0402, 0.7651], ["C", "2i", 0.1018, 0.2189, 0.2204], ["C", "2i", 0.1213, 0.3262, 0.6498], ["C", "2i", 0.1225, 0.3531, 0.1837], ["C", "2i", 0.1521, 0.4662, 0.6212], ["C", "2i", 0.1677, 0.9356, 0.916], ["C", "2i", 0.1761, 0.1801, 0.8119], ["C", "2i", 0.1855, 0.3212, 0.7739], ["C", "2i", 0.2373, 0.6032, 0.716], ["C", "2i", 0.2368, 0.9005, 0.2582], ["C", "2i", 0.2629, 0.4767, 0.2292], ["C", "2i", 0.2684, 0.4645, 0.8696], ["C", "2i", 0.2927, 0.6021, 0.8425], ["C", "2i", 0.3007, 0.07, 0.9527], ["C", "2i", 0.3041, 0.189, 0.9015], ["C", "2i", 0.3357, 0.0976, 0.5199], ["C", "2i", 0.3598, 0.3331, 0.3425], ["C", "2i", 0.3853, 0.4664, 0.3078], ["O", "2i", 0.2848, 0.8235, 0.1795], ["O", "2i", 0.4487, 0.1367, 0.5941], ["S", "2i", 0.008, 0.8334, 0.4806]]}}, "values": {"formation_energy_eV_per_atom": -0.074, "energy_above_hull_meV_per_atom": 221, "cohesive_energy_eV_per_atom": 5.57, "band_gap_eV": 2.51, "gap_is_direct": true, "least_direct_gap_eV": 2.51, "density_g_per_cm3": 1.83, "volume_Å3_per_atom": 10.83, "magnetic_order": "none", "covalent_groups_of_non_metals_per_formula_unit": {"C17H11NS": 1, "CO": 2}, "dimensions_of_bonding": 0, "is_polar": false, "nearest_neighbours_Å": {"H–C": 1.08, "C–O": 1.15, "N–C": 1.34, "C–C": 1.38, "C–S": 1.77, "Ru–C": 1.85}, "neighbours": {"N": "2 C at 1.34 and 1.36 Å (120° apart) and 1 Ru at 2.10 Å", "H1, H2, H3, H4, H5, H6, H7, H8, H9, H10 and H11": "1 C at 1.08 to 1.09 Å", "Ru": "3 C (1 at 1.85, 1 at 1.93 and 1 at 2.09 Å), 1 N at 2.10 Å and 2 S at 2.36 and 2.50 Å [RuC₃NS₂ octahedron, uneven bonds, angles 80 to 97°]", "C1, C8 and C9": "3 C at 1.40 to 1.49 Å", "C2": "2 C at 1.41 Å (118° apart) and 1 Ru at 2.09 Å", "C3": "1 N at 1.36 Å and 2 C at 1.40 and 1.46 Å", "C4": "2 C at 1.40 and 1.41 Å (120° apart) and 1 S at 1.77 Å", "C5, C6, C7, C10, C12, C13, C14, C15, C16 and C19": "1 H at 1.08 to 1.09 Å and 2 C at 1.38 to 1.41 Å (C–C–C 118 to 123°)", "C11 and C17": "1 O at 1.15 Å and 1 Ru at 1.85 to 1.93 Å (O–C–Ru 176 to 177°)", "C18": "1 H at 1.08 Å, 1 N at 1.34 Å and 1 C at 1.38 Å (N–C–C 123°)", "O1 and O2": "1 C at 1.15 Å", "S": "1 C at 1.77 Å and 2 Ru at 2.36 and 2.50 Å"}, "shortest_distances_of_other_pairs_Å": {"Ru–Ru": 3.63}, "lowest_mixture_of_other_formulas": [{"formula": "C", "share_of_atoms": 0.514}, {"formula": "NH3·H2O", "space_group": "Pbca", "share_of_atoms": 0.2, "formation_energy_eV_per_atom": -0.675}, {"formula": "CH4", "space_group": "I-43m", "share_of_atoms": 0.143, "formation_energy_eV_per_atom": -0.258, "structure_is_from": "the Materials Project"}, {"formula": "H2O", "space_group": "R-3", "share_of_atoms": 0.086, "formation_energy_eV_per_atom": -1.067, "structure_is_from": "the Materials Project"}, {"formula": "RuS2", "space_group": "Pa-3", "share_of_atoms": 0.043, "formation_energy_eV_per_atom": -0.74, "structure_is_from": "the Materials Project"}, {"formula": "Ru", "share_of_atoms": 0.014}], "energy_above_that_mixture_meV_per_atom": 221}, "measured": ["Measured at 193 K: a = 8.805 Å, b = 9.666 Å, c = 10.320 Å, α = 105.38°, β = 91.15° and γ = 109.16° (Shibue et al., Organometallics, 2008; COD 4071795). The relaxed volume is 4.6% smaller. In the measured cell, the relaxed fractional coordinates put every atom but H within 0.18 Å of its measured place, and every H within 0.31 Å. A measured place of H is often rough, above all where it was found with X-rays, which hardly see H and put it too near the atom that it is bonded to."], "notes_on_the_results": {"notes": ["DFT reaches this structure both by itself and after a learned potential has taken the relaxation's first steps. No distortion of lower symmetry was looked for, except any that an order of spins or orbitals brings, so the crystal may be unstable against one.", "Through its 1 N and 2 S, Ru shares an edge with 1 Ru. That count leaves out C and O.", "The strongest bonds, judged by their lengths, form separate Ru₂C₃₈O₄N₂H₂₂S₂ groups, and the shortest contact between those is H–H at 2.21 Å. Between atoms other than H it is O–O at 3.05 Å.", "No moments survive from a start with parallel spins.", "The band gap is direct, at a point near k = (0.07, −0.34, 0.48). The valence bands are as high at the zone-boundary point k = (0.5, −0.5, 0.5), to within 0.01 eV. Here k is in the reciprocal axes of the conventional cell."]}, "run_times": {"relaxation_and_ground_state": ["The learned potential PET-MAD, first guess at the structure, which DFT may not use (70 atoms): 53 s on 4 vCPUs (AMD EPYC).", "r²SCAN+rVV10 single point, 2 runs (70 atoms, spin-polarised): 14 s (12 k-points) and 22 s (18 k-points) on 16 vCPUs (Intel Xeon).", "r²SCAN+rVV10 relaxation, 4 runs (70 atoms): from 11 s (18 k-points, 2 steps) to 56 s (60 k-points, 2 steps) on 16 vCPUs, summing to 2.1 min.", "r²SCAN+rVV10 single point with band energies, 3 runs (70 atoms, 18 k-points): from 18 s (bands at 38 k-points) to 38 s (bands at 30 k-points) on 16 vCPUs, summing to 87 s.", "Together these used 71 vCPU-minutes."]}}